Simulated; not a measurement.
{"formula": "Mg2Ge", "space_group": "Fm-3m", "property": "relaxed structure and ground state", "method": {"name": "r²SCAN+D4", "program": "dft", "in_general": "The crystal is relaxed with density functional theory in a plane-wave PAW code, using r²SCAN+D4, with spin. That is r²SCAN, a meta-GGA functional, with the D4 correction for dispersion forces. DFT starts from a learned potential's guess (PET-MAD or PET-OMat) where that lies near the starting structure, and from the starting structure too where the guess goes far. A few collinear magnetic orders are tried wherever a moment survives, and the relaxation keeps the starting symmetry unless such an order lowers it. All this is at 0 K, for perfectly ordered crystals, without zero-point energy, spin–orbit coupling or a Hubbard U. D4 adds an attraction between pairs of atoms, whose strength goes by their elements, their numbers of neighbours and their estimated charges, and a term for triples. For many elements the pairs' strength can change abruptly with the number of neighbours, which put steps of up to 40 meV per atom in the energies of their measured crystals as we scaled the cells. Such steps turned up with Be, Na, Mg, K, Ca, Cr, Mn, Fe, Co, Ni, Rb, Sr, Tc, Ru, Pd, In, Sn, Cs, Ba, Eu, Re, Os, Tl and Pb, though seldom with some of them. Smaller ones, of up to about 7 meV per atom, also turned up with some of the other elements, most often Mo and W."}, "notes": ["The dispersion term of r²SCAN+D4 can change abruptly with an atom's number of neighbours. As we scaled measured crystals' cells, this put steps of up to 29 meV per atom in the energies of some with Mg. We didn't check this crystal or its elements' references for such a step. One could make its cell and energy wrong."], "structure": {"cell": {"a": 6.347}, "sites": [["Mg", "8c", 0.25, 0.25, 0.25], ["Ge", "4a", 0, 0, 0]], "relaxed_in": "r²SCAN+D4", "starting_structure": "a measured one from the Crystallography Open Database", "before_relaxation": {"space_group": "Fm-3m", "cell": {"a": 6.378}, "sites": [["Mg", "8c", 0.25, 0.25, 0.25], ["Ge", "4a", 0, 0, 0]]}}, "values": {"volume_Å3_per_atom": 21.3, "density_g_per_cm3": 3.15, "formation_energy_eV_per_atom": -0.371, "band_gap_eV": 0.43, "least_direct_gap_eV": 1.73, "magnetic_order": "none"}, "measured": ["Measured at an unlisted temperature: a = 6.378 Å (Wyckoff, Crystal Structures, volume 1, 1963; COD 9009014). That cell is probably in the old kX units, and so may be 0.2% too short. The relaxed volume is 1.4% smaller."], "notes_on_the_results": {"notes": ["Relaxed Mg₂Ge: space group Fm-3m, 3 atoms in the primitive cell, 21.30 Å³ per atom, 3.15 g/cm³", "Neighbours: Mg has 4 Ge at 2.75 Å and 6 Mg at 3.17 Å. Ge has 8 Mg at 2.75 Å [cube].", "Formation energy: −0.371 eV per atom, from hcp Mg (space group P6_3/mmc) and Ge (space group Fd-3m).", "Magnetism: no moments survive from a start with parallel spins.", "Band gap (r²SCAN+D4): 0.43 eV, indirect, from Γ to X. The least direct gap is 1.73 eV, at Γ."]}, "run_times": {"this_calculation": ["The learned potential PET-MAD, first guess at the structure, which DFT may not use (3 atoms): 15 s on 4 vCPUs (AMD EPYC).", "r²SCAN+D4 single point, 2 runs (3 atoms): 1 s (9×9×9 k-mesh) and 2 s (5×5×5 k-mesh, spin-polarised) on 4 vCPUs (Intel Xeon).", "r²SCAN+D4 relaxation (3 atoms, 7×7×7 k-mesh, 4 steps): 4 s on 4 vCPUs (Intel Xeon).", "r²SCAN+D4 single point with band energies, 3 runs (3 atoms, 7×7×7 k-mesh): from 1 s (bands at 11 k-points) to 2 s (bands at 12 k-points) on 4 vCPUs (Intel Xeon), summing to 5 s.", "Together these used 1.8 vCPU-minutes."]}}